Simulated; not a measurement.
{"formula": "InI", "space_group": "Cmcm", "property": "the gap and the moments in a hybrid functional", "method": {"name": "a hybrid functional, starting from the crystal as relaxed in r²SCAN+rVV10", "program": "dft", "settings": {"hybrid": "r2SCANh"}, "run_in": "r²SCANh", "as_run": ["The DFT code calculated the crystal as relaxed in r²SCAN+rVV10, with no atom moved, in r²SCANh, which has 10% exact exchange at every range, with the rest of exchange and correlation from r²SCAN."], "in_general": "Bands and any moments are made self-consistent in the hybrid from the ground state's magnetic order, with atoms held and without spin–orbit coupling. The less a crystal screens, the more exact exchange it needs. In our tests against 125 nonmagnetic solids' measured gaps, HSE06 was mostly nearer where PBE0 gave under 5 eV, which averaged 0.5 too wide. PBE0 was nearer above. Beyond 6.5 eV both fell short. The DFT code gives the levels and the moments, and our own scripts find the band edges among them.", "caveats": ["Spin–orbit coupling, which is left out, may narrow this gap. In our tests on 207 iodides, pooled over methods from PBE and r²SCAN to hybrids and G₀W₀, it took 0.2 eV off the gap in the median, and up to 0.5."]}, "notes": ["The DFT code calculated the crystal as relaxed in r²SCAN+rVV10, with no atom moved, in r²SCANh, which has 10% exact exchange at every range, with the rest of exchange and correlation from r²SCAN."], "values": {"band_gap_by_r²SCANh_in_eV": 1.62}, "structure": {"cell": {"a": 4.831, "b": 12.653, "c": 4.711}, "sites": [["In", "4c", 0, 0.0995, 0.25], ["I", "4c", 0, 0.353, 0.25]], "relaxed_in": "r²SCAN+rVV10", "starting_structure": "a measured one from the Crystallography Open Database"}, "notes_on_the_results": {"notes": ["Band gap (r²SCANh): 1.62 eV, indirect, from a point near k = (0.56, 0, 0) to a point near k = (0, 1, 0.32). The least direct gap is 1.82 eV, at a point near k = (0, 1, 0.32). Spin–orbit coupling, which is left out, may narrow this gap. In our tests on 207 iodides, pooled over methods from PBE and r²SCAN to hybrids and G₀W₀, it took 0.2 eV off the gap in the median, and up to 0.5. r²SCAN+rVV10's own gap is 1.23 eV, and its least direct gap is 1.40 eV. Here k is in the reciprocal axes of the conventional cell."]}, "run_times": {"this_calculation": ["r²SCANh single point with band energies (4 atoms, 162 k-points, bands at 9 k-points): 91 s on 16 vCPUs (AMD EPYC)."]}}